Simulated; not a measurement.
{"formula": "ScTiGa2", "space_group": "P4/mmm", "property": "relaxed structure and formation energy", "method": {"name": "r²SCAN", "program": "dft", "known_error": "On alloys and other crystals with few anions or none in our tests, it missed measured formation enthalpies by 0.05 eV per atom and volumes by 1.5% on average. Its competing phases and elements may have used any of our builds. Put on one zero, their energies agreed within 0.13 meV per atom in nine of ten, but about one magnetic run in fifty ended in another state."}, "notes": ["A learned potential took the relaxation's first steps, and DFT finished it. No distortion of lower symmetry was looked for, except any that an order of spins or orbitals brings, so the crystal may be unstable against one.", "The hull is built from a list of measured and predicted phases of these elements, in the same method. Most of those were relaxed by a learned potential and then loosely by DFT, which in a few left the potential's cell as it was.", "In our tests the cohesive energies of 22 transition metals missed by 0.4 eV per atom on average, and a compound carries its elements' errors in proportion.", "The states at the Fermi level are averaged over about 0.1 eV.", "The formation energy is relative to hcp Sc (ferromagnetic in r²SCAN, unlike the real metal; the moments lower that metal by about 40 meV per Sc atom), ω-Ti (lower in r²SCAN than its usual form) and α-Ga.", "Our list of phases has no other structure of this formula, so none was compared.", "r²SCAN can give a metal moments that are too large, or that the real one lacks, and can choose the wrong order."], "caution": "Some of these results are doubtful; see the notes after them.", "structure": {"cell": {"a": 2.909, "c": 7.977}, "sites": [["Sc", "1a", 0, 0, 0], ["Ti", "1b", 0, 0, 0.5], ["Ga", "2h", 0.5, 0.5, 0.2618]], "relaxed_in": "r²SCAN", "before_relaxation": {"source": "a calculated one from the Alexandria database", "space_group": "P4/mmm", "cell": {"a": 2.949, "c": 7.913}, "sites": [["Sc", "1a", 0, 0, 0], ["Ti", "1b", 0, 0, 0.5], ["Ga", "2h", 0.5, 0.5, 0.2622]]}}, "values": {"formation_energy_eV_per_atom": -0.55, "energy_above_hull_meV_per_atom": 55, "cohesive_energy_eV_per_atom": 4.15, "band_gap_eV": 0.0, "states_at_fermi_level_per_eV_per_atom": 0.66, "unenhanced_sommerfeld_coefficient_mJ_per_K2_per_mol_of_atoms": 1.55, "density_g_per_cm3": 5.71, "volume_Å3_per_atom": 16.88, "magnetic_order": "antiferromagnetic", "kind_of_order_is_decided_in_this_method": false, "net_moment_μB_per_formula_unit": 0.0, "dimensions_of_bonding": 3, "is_polar": false, "nearest_neighbours_Å": {"Ti–Ga": 2.8, "Sc–Sc": 2.91}, "neighbours": {"Sc": "4 Sc at 2.91 Å and 8 Ga at 2.93 Å [cuboctahedron]", "Ti": "8 Ga at 2.80 Å and 4 Ti at 2.91 Å [cuboctahedron]", "Ga": "4 Ti at 2.80 Å, 4 Ga at 2.91 Å and 4 Sc at 2.93 Å [cuboctahedron]"}, "shortest_distances_of_other_pairs_Å": {"Sc–Ti": 3.99}, "lowest_mixture_of_other_formulas": [{"formula": "ScGa", "space_group": "Cmcm", "share_of_atoms": 0.5, "formation_energy_eV_per_atom": -0.683, "structure_is_from": "the Materials Project"}, {"formula": "TiGa", "space_group": "P4/mmm", "share_of_atoms": 0.5, "formation_energy_eV_per_atom": -0.527, "structure_is_from": "the Materials Project"}], "energy_above_that_mixture_meV_per_atom": 55}, "notes_on_the_results": {"notes": ["The magnetic order is undecided, since the lowest states are too close to rank with confidence."]}, "run_times": {"relaxation_and_ground_state": ["The learned potential PET-MAD, first guess at the structure, which DFT may not use (4 atoms): 12 s on 4 vCPUs (AMD EPYC).", "r²SCAN single point, 10 runs: from 6 s (4 atoms, 128 k-points, spin-polarised) to 19 s (8 atoms, 400 k-points, spin-polarised, light settings) on 4 vCPUs, summing to 1.9 min.", "r²SCAN single point, 3 runs (spin-polarised): from 10 s (8 atoms, 1,536 k-points) to 16 s (16 atoms, 196 k-points, light settings) on 16 vCPUs (AMD EPYC), summing to 39 s.", "r²SCAN relaxation (4 atoms, 588 k-points, spin-polarised, 5 steps): 15 s on 4 vCPUs (AMD EPYC).", "r²SCAN relaxation (4 atoms, 3,072 k-points, spin-polarised, 5 steps): 15 s on 16 vCPUs (AMD EPYC).", "r²SCAN single point (8 atoms, 400 k-points, spin-polarised, light settings): 18 s on 4 vCPUs (Intel Xeon).", "r²SCAN single point with band energies (8 atoms, 1,536 k-points, bands at 175 k-points, spin-polarised): 17 s on 16 vCPUs (AMD EPYC).", "Together these used 29 vCPU-minutes."]}}